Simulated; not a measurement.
{"formula": "Cu2ZnSiS4", "space_group": "Pmn2_1", "property": "the band gap in LAK, TASK, mTASK or HLE17, semilocal stand-ins for a hybrid", "method": {"name": "a meta-GGA made for gaps, starting from the crystal as relaxed in r²SCAN", "program": "VASP 6.6.1", "settings": {"functional": "HLE17"}, "run_in": "HLE17", "in_general": "Each meta-GGA is self-consistent on the ground state's structure and magnetic order, without spin–orbit coupling. Against measured gaps, our mean signed errors for s–p semiconductors and for insulators over 4.5 eV were: TASK +0.1 and −0.5 eV, mTASK +0.4 and +0.5, LAK −0.2 and −2.4, HLE17 −0.3 and −1.7, and r²SCAN −0.6 and −2.5. All were low for oxides with empty d shells, and TASK averaged −0.7 in oxides and fluorides. VASP gives the levels, and our own scripts find the band edges. Any check in GPAW calls Libxc through a wrapper of our own for LAK and HLE17, and makes some of its PAW files afresh.", "caveats": ["HLE17's authors scaled its exchange and correlation empirically, partly to match semiconductors' measured band gaps, and this crystal may have been among those used."]}, "values": {"band_gap_in_HLE17_in_eV": 2.07, "excess_of_the_least_direct_gap_over_the_band_gap_in_HLE17_in_eV": 0}, "structure": {"cell": {"a": 7.311, "b": 6.41, "c": 6.116}, "sites": [["Cu", "4b", 0.248, 0.1717, 0], ["Zn", "2a", 0, 0.3483, 0.4908], ["Si", "2a", 0, 0.6702, 0.9897], ["S", "2a", 0, 0.3553, 0.8738], ["S", "2a", 0, 0.6804, 0.3405], ["S", "4b", 0.2371, 0.8341, 0.8712]], "relaxed_in": "r²SCAN", "starting_structure": "a measured one from the Crystallography Open Database"}, "notes_on_the_results": {"notes": ["Band gap in HLE17, by VASP, on the structure that r²SCAN gave: 2.07 eV, direct, at Γ.", "Band gap in r²SCAN itself, by our DFT code in the ground state: 1.79 eV, direct, at Γ."]}, "run_times": {"this_calculation": ["VASP, HLE17 ground state and band-edge search (16 atoms, 36 k-points): 7.5 min on 16 vCPUs (AMD EPYC)."]}}